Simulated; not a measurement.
{"formula": "TaAgAl", "space_group": "P2_1/m", "property": "relaxed structure and formation energy", "method": {"name": "r²SCAN", "program": "dft", "known_error": "On alloys and other crystals with few anions or none in our tests, it missed measured formation enthalpies by 0.05 eV per atom and volumes by 1.5% on average. Its competing phases and elements may have used any of our builds. Put on one zero, their energies agreed within 0.13 meV per atom in nine of ten, but about one magnetic run in fifty ended in another state."}, "notes": ["A learned potential took the relaxation's first steps, and DFT finished it. No distortion of lower symmetry was looked for, except any that an order of spins or orbitals brings, so the crystal may be unstable against one.", "The values with spin–orbit coupling rest on a further run, with no atom moved. All the others leave it out.", "The hull is built from a list of measured and predicted phases of these elements, in the same method. Most of those were relaxed by a learned potential and then loosely by DFT, which in a few left the potential's cell as it was.", "In our tests the cohesive energies of 22 transition metals missed by 0.4 eV per atom on average, and a compound carries its elements' errors in proportion.", "The states at the Fermi level are averaged over about 0.1 eV.", "The formation energy is relative to bcc Ta, fcc Ag and fcc Al.", "Our list of phases has no other structure of this formula, so none was compared."], "values": {"formation_energy_eV_per_atom": -0.135, "energy_above_hull_meV_per_atom": 84, "cohesive_energy_eV_per_atom": 4.94, "band_gap_eV": 0.0, "states_at_fermi_level_per_eV_per_atom": 0.46, "unenhanced_sommerfeld_coefficient_mJ_per_K2_per_mol_of_atoms": 1.08, "density_g_per_cm3": 10.45, "volume_Å3_per_atom": 16.73, "magnetic_order": "none", "formation_energy_with_spin_orbit_eV_per_atom": -0.137, "band_gap_with_spin_orbit_eV": 0.0, "states_at_fermi_level_with_spin_orbit_per_eV_per_atom": 0.46, "dimensions_of_bonding": 3, "is_polar": false, "nearest_neighbours_Å": {"Ta–Al": 2.7, "Ag–Al": 2.76}, "neighbours": {"Ta": "6 Al at 2.70 to 3.22 Å, 6 Ta (2 at 2.81, 2 at 2.90 and 2 at 3.53 Å) and 2 Ag at 2.96 and 2.98 Å", "Ag": "4 Al (2 at 2.76, 1 at 2.84 and 1 at 2.94 Å), 6 Ag (2 at 2.84, 2 at 2.86 and 2 at 2.90 Å) and 2 Ta at 2.96 and 2.98 Å [anticuboctahedron]", "Al": "6 Ta at 2.70 to 3.22 Å, 4 Ag (2 at 2.76, 1 at 2.84 and 1 at 2.94 Å) and 2 Al at 2.90 Å [anticuboctahedron]"}, "lowest_mixture_of_other_formulas": [{"formula": "Ta2Al", "space_group": "P4_2/mnm", "share_of_atoms": 0.4, "formation_energy_eV_per_atom": -0.302, "structure_is_from": "the Materials Project"}, {"formula": "Ag", "share_of_atoms": 0.333}, {"formula": "TaAl3", "space_group": "I4/mmm", "share_of_atoms": 0.267, "formation_energy_eV_per_atom": -0.369, "structure_is_from": "the Materials Project"}], "energy_above_that_mixture_meV_per_atom": 84}, "structure": {"cell": {"a": 2.9, "b": 4.536, "c": 7.679, "beta": 96.4}, "sites": [["Ta", "2e", 0.1441, 0.25, 0.0995], ["Ag", "2e", 0.7353, 0.25, 0.4389], ["Al", "2e", 0.3643, 0.25, 0.7665]], "relaxed_in": "r²SCAN", "before_relaxation": {"source": "a calculated one from the Alexandria database", "space_group": "P2_1/m", "cell": {"a": 2.925, "b": 4.559, "c": 7.735, "beta": 96.41}, "sites": [["Ta", "2e", 0.1438, 0.25, 0.0984], ["Ag", "2e", 0.7336, 0.25, 0.4367], ["Al", "2e", 0.3628, 0.25, 0.7664]]}}, "notes_on_the_results": {"notes": ["No lower state came from starting with parallel spins."]}, "run_times": {"relaxation_and_ground_state": ["The learned potential PET-MAD, first guess at the structure, which DFT may not use (6 atoms): 11 s on 4 vCPUs (AMD EPYC).", "r²SCAN single point, 5 runs (6 atoms): from 8 s (336 k-points, light settings) to 13 s (918 k-points) on 4 vCPUs (AMD EPYC), summing to 51 s.", "r²SCAN relaxation (6 atoms, 352 k-points, 7 steps): 15 s on 16 vCPUs (Intel Xeon).", "r²SCAN single point with band energies (6 atoms, 440 k-points, bands at 636 k-points): 8 s on 16 vCPUs (AMD EPYC).", "r²SCAN single point with density of states (6 atoms, 200 k-points, 1,600-point k-mesh for the density of states): 8 s on 16 vCPUs (AMD EPYC).", "r²SCAN+SOC single point with density of states (6 atoms, 200 k-points, 1,600-point k-mesh for the density of states): 29 s on 16 vCPUs (AMD EPYC).", "Together these used 20 vCPU-minutes."]}}